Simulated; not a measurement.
{"subject": "A step of wet etching: the Si–C bond of SiF₃–CH₃, attacked in water by HF, with 2 further water molecules", "context": "The cluster is a free molecule that stands for one site of a low-k organosilicate, with no lattice to hold it. The etchant is met in dilute HF. Clusters and etchants are crossed systematically, so this needn't be a workable etch, and one step's rate isn't a film's etch rate.", "cluster_smiles": "F[Si:1](F)(F)[CH3:2]", "etchant_smiles": "[FH:3]", "numbered_atoms": "1 is the centre, 2 leaves it, and 3 or an atom like it attacks. Protons on N, O, S and halogens are free to move, so the names are of the starting forms.", "total_charge": 0, "method": {"search": "A learned potential (OrbMol-v2), with a correction for the solvent that we fitted to DFT, searched at random for the complexes, intermediates and saddles, with protons passing directly or by way of the other molecules. It kept only paths on which the named etchant breaks the named bond, though a water may bind the centre too, and which leave the cluster's other bonds whole. So an attack by another of the molecules, on another bond or on a capping group may be faster. Most of that search ran on a quicker network that we taught to copy the potential, which then refined the lowest. All structures are closed shells, so no path by way of radicals, or of the solid's own electrons and holes, was searched.", "structures_and_vibrations": "B3LYP-D4 in PySCF, in a C-PCM continuum of water with SMD's radii (but at least 2 Å for metals), then converged the lowest candidates, followed each saddle downhill to both its ends by relaxations in short steps, and gave the vibrations, by differences of its forces. Its basis is def2-SVP on H to F, and def2-TZVP on heavier atoms without the main groups' f functions, with diffuse functions on N, chalcogens and halogens. Every structure, vibration and energy here is from DFT or beyond. ", "energies": "Final energies are single points by PySCF, in the def2-TZVPD basis with density fitting, in SMD's continuum of water at 25 °C, with SMD18's radii for Br and I and at least 2 Å for each metal. Elements past Kr have def2's scalar-relativistic core potentials, and there is no other relativity, no spin–orbit coupling and no counterpoise correction. The second continuum is C-PCM, with 1.2 times the van der Waals radii (1.32 Å for H, and at least 2.4 Å for metals) and no surface tensions. The values in a vacuum are on the same structures. There most ions with two or more negative charges don't bind their last electrons, which only the basis holds in. CCSD(T) is a composite estimate of its basis limit in a vacuum, with ωB97M-V's solvation energy added: Hartree–Fock in quadruple zeta, MP2's correlation extrapolated from triple and quadruple zeta (both by PySCF), and Psi4's DLPNO-CCSD(T) less its local MP2 in triple zeta, with its normal cut-offs, but for a tight one on pairs and looser ones on triples. The bases are jun-cc-pV(n+d)Z for H, B to F and Al to Cl, cc-pwCVnZ for the d block, and aug-cc-pwCVnZ less its highest diffuse shell for the heavier p block, with core potentials from Cu on. The d block's outer cores and the heavier p block's d shells are correlated, and other cores are frozen. On 14 small reactions of ours, the local approximation was 0.014 eV (0.6% of their mean size) from canonical CCSD(T) on average, and at most 0.04 eV (3%), and bound every complex a little too weakly.", "charges_and_bond_orders": "Charges, Wiberg's bond orders (both in intrinsic atomic orbitals) and frontier levels are ωB97M-V's in SMD. Atoms are numbered by their lines in that point's own structure, and angles are in degrees.", "free_energies": "A free energy adds to each method's energy the zero-point and thermal terms of a rigid rotor and harmonic oscillator, with Grimme's free-rotor entropy for soft modes, at 1 mol/L. Each state is the lowest arrangement that was found for it, with no symmetry number or entropy of conformers, so values are for one bond. Changes of conformer and of hydrogen bonds, the moves of protons away from an intermediate's centre or within the reactants' and products' complexes, and a metal's uptake of water are all taken to be fast.", "barriers_and_rates": "The barrier is the largest rise in free energy along the path, from the separate reactants, their complex, or any intermediate that is reached before that rise's top. B3LYP-D4, with estimated thermal terms, judges which minima off the path are so reached. But where such a minimum seemed deep enough to raise the barrier, and its way in lay within about 30 kJ/mol of that top, ωB97M-V at 25 °C settles it for all methods. Every method's barrier is along the path that is lowest by ωB97M-V, which needn't be its own lowest. Rates are Eyring's, with no tunnelling or recrossing. The continuum is that of pure water at 25 °C at every temperature, which is a rough stand-in for a hot or concentrated bath, and its own entropy is counted in the energy. Bringing molecules together costs a gas's entropy here, so a barrier from the separate reactants probably grows too fast with temperature, by roughly 15 kJ/mol in 100 K, and these rates give no reliable activation energy."}, "known_errors": "These calculations missed their check against measurements, in every method. On 31 measured rates of molecules in water, ωB97M-V's barriers are 13 kJ/mol (17%) off on average, which is over a hundredfold in rate. It orders 49 of 53 clearly different pairs of molecules' rates rightly, but its differences are about as far off as the measured ones are large. Against 19 etch rates of Si, Ge and their compounds, each taken as one site's barrier, it's 27 kJ/mol (30%) off, and orders only 16 of 21 clear pairs rightly, so it doesn't predict selectivities. Its 22 activation energies are 30 kJ/mol (51%) too low on average. No molecule tested an oxidation, fluoride's attack on Si, or any bond of Si or Ge but Si–O, and nothing tested HfO₂, ZrO₂, a low-k film or any III–V compound but AlN. In our own tests, three new searches in place of the one, with an earlier and less thorough way of following them up, moved 102 barriers by 4 kJ/mol (6%) on average, 13 of them by over 10, and by at most 26. Converging and vibrating the structures again in a triple-zeta basis on every atom moved 21 smaller cases' barriers by 1.2 kJ/mol (1.4%) on average, and by at most 4. The forces leave out the grid's response. Adding it, on a finer grid, moved 34 structures' free energies by 0.3 kJ/mol on average (0.4% of a typical barrier), and by at most 3.", "separate_reactants": {"about": "The zero of every level is the cluster alone at 1 mol/L, and the etchant together with its waters at 1 mol/L, each in the continuum.", "cluster": {"centre": "Si2", "centre's_charge": 2.04, "centre's_neighbours": [{"atoms": "Si2–C1", "group": "CH₃, which leaves", "length_ang": 1.815, "bond_order": 0.85, "charge": -0.97}, {"atoms": "Si2–F3", "group": "F", "length_ang": 1.599, "bond_order": 0.65, "charge": -0.57, "hydrogen_bonds_accepted": 0, "angle_from_the_leaving_atom": 113}, {"atoms": "Si2–F4", "group": "F", "length_ang": 1.599, "bond_order": 0.65, "charge": -0.57, "hydrogen_bonds_accepted": 0, "angle_from_the_leaving_atom": 113}, {"atoms": "Si2–F5", "group": "F", "length_ang": 1.599, "bond_order": 0.65, "charge": -0.57, "hydrogen_bonds_accepted": 0, "angle_from_the_leaving_atom": 113}], "highest_filled_eV": -12.514, "lowest_empty_eV": 0.85}, "etchant_with_its_waters": {"molecules": "HF + 2 H₂O", "highest_filled_eV": -11.916}}, "mechanism": "associative: the centre takes a new group, and the bond breaks afterwards", "lowest_path_found": [{"point": "the reactants' complex", "molecules": "SiCH₃F₃ + HF + 2 H₂O", "free_energy_at_25_C_kJ_per_mol": {"ωB97M-V": 29.8, "PBE0-D3(BJ)": 31.3, "r²SCAN-D4": 27.2, "LC-ωPBE-D3(BJ)": 33.2, "CCSD(T)": 32.1, "ωB97M-V in C-PCM": 34.0}, "energy_without_thermal_terms_by_ωB97M-V_kJ_per_mol": -14.9, "centre": "Si2", "centre's_charge": 2.02, "centre's_neighbours": [{"atoms": "Si2–C5", "group": "CH₃, which leaves", "length_ang": 1.815, "bond_order": 0.85, "charge": -0.96}, {"atoms": "Si2–F1", "group": "F", "length_ang": 1.603, "bond_order": 0.65, "charge": -0.58, "hydrogen_bonds_accepted": 0, "angle_from_the_leaving_atom": 112}, {"atoms": "Si2–F3", "group": "F", "length_ang": 1.602, "bond_order": 0.65, "charge": -0.57, "hydrogen_bonds_accepted": 0, "angle_from_the_leaving_atom": 115}, {"atoms": "Si2–F4", "group": "F", "length_ang": 1.597, "bond_order": 0.66, "charge": -0.57, "hydrogen_bonds_accepted": 0, "angle_from_the_leaving_atom": 115}]}, {"point": "saddle 1", "what": "Between the two ends of its descents, Si2–F6 forms and H12 moves from F6 to O7.", "unstable_mode_per_cm": "250i", "that_mode_mostly_changes": ["F6–H12", "O7–H12", "Si2–F6"], "free_energy_at_25_C_kJ_per_mol": {"ωB97M-V": 41.2, "PBE0-D3(BJ)": 44.4, "r²SCAN-D4": 34.6, "LC-ωPBE-D3(BJ)": 45.8, "CCSD(T)": 51.6, "ωB97M-V in C-PCM": 50.3}, "energy_without_thermal_terms_by_ωB97M-V_kJ_per_mol": -6.2, "centre": "Si2", "centre's_charge": 1.97, "centre's_neighbours": [{"atoms": "Si2–C5", "group": "CH₃, which leaves", "length_ang": 1.835, "bond_order": 0.84, "charge": -0.94}, {"atoms": "Si2–F1", "group": "F", "length_ang": 1.64, "bond_order": 0.59, "charge": -0.61, "hydrogen_bonds_accepted": 0, "angle_from_the_leaving_atom": 103}, {"atoms": "Si2–F3", "group": "F", "length_ang": 1.617, "bond_order": 0.63, "charge": -0.57, "hydrogen_bonds_accepted": 1, "angle_from_the_leaving_atom": 121}, {"atoms": "Si2–F4", "group": "F", "length_ang": 1.611, "bond_order": 0.64, "charge": -0.58, "hydrogen_bonds_accepted": 0, "angle_from_the_leaving_atom": 121}, {"atoms": "Si2–F6", "group": "F", "length_ang": 2.215, "bond_order": 0.2, "charge": -0.58, "hydrogen_bonds_accepted": 1, "angle_from_the_leaving_atom": 82}], "other_changing_bonds": [{"atoms": "F6–H12", "length_ang": 1.15, "bond_order": 0.4}, {"atoms": "O7–H12", "length_ang": 1.198, "bond_order": 0.42}]}, {"point": "intermediate 1", "what": "an adduct", "molecules": "SiCH₃F₄⁻ + H₃O⁺ + H₂O", "free_energy_at_25_C_kJ_per_mol": {"ωB97M-V": 36.1, "PBE0-D3(BJ)": 39.5, "r²SCAN-D4": 30.3, "LC-ωPBE-D3(BJ)": 39.7, "CCSD(T)": 45.8, "ωB97M-V in C-PCM": 53.4}, "energy_without_thermal_terms_by_ωB97M-V_kJ_per_mol": -22.1, "centre": "Si2", "centre's_charge": 1.96, "centre's_neighbours": [{"atoms": "Si2–C5", "group": "CH₃, which leaves", "length_ang": 1.856, "bond_order": 0.79, "charge": -0.95}, {"atoms": "Si2–F1", "group": "F", "length_ang": 1.639, "bond_order": 0.61, "charge": -0.6, "hydrogen_bonds_accepted": 0, "angle_from_the_leaving_atom": 123}, {"atoms": "Si2–F3", "group": "F", "length_ang": 1.792, "bond_order": 0.42, "charge": -0.6, "hydrogen_bonds_accepted": 1, "angle_from_the_leaving_atom": 91}, {"atoms": "Si2–F4", "group": "F", "length_ang": 1.693, "bond_order": 0.53, "charge": -0.65, "hydrogen_bonds_accepted": 0, "angle_from_the_leaving_atom": 97}, {"atoms": "Si2–F6", "group": "F", "length_ang": 1.656, "bond_order": 0.58, "charge": -0.59, "hydrogen_bonds_accepted": 1, "angle_from_the_leaving_atom": 120}]}, {"point": "saddle 2", "what": "Between the two ends of its descents, Si2–O8 forms, Si2–C5 breaks, H14 moves from O7 to O8 and H15 moves from O8 to C5.", "unstable_mode_per_cm": "1072i", "that_mode_mostly_changes": ["O8–H15", "C5–H15"], "free_energy_at_25_C_kJ_per_mol": {"ωB97M-V": 142.6, "PBE0-D3(BJ)": 140.4, "r²SCAN-D4": 122.7, "LC-ωPBE-D3(BJ)": 144.6, "CCSD(T)": 153.4, "ωB97M-V in C-PCM": 153.6}, "energy_without_thermal_terms_by_ωB97M-V_kJ_per_mol": 91.5, "centre": "Si2", "centre's_charge": 2.04, "centre's_neighbours": [{"atoms": "Si2–C5", "group": "CH₄, which leaves", "length_ang": 2.024, "bond_order": 0.45, "charge": -0.87}, {"atoms": "Si2–F1", "group": "F", "length_ang": 1.622, "bond_order": 0.62, "charge": -0.59, "hydrogen_bonds_accepted": 0, "angle_from_the_leaving_atom": 116}, {"atoms": "Si2–F3", "group": "F", "length_ang": 1.624, "bond_order": 0.62, "charge": -0.59, "hydrogen_bonds_accepted": 0, "angle_from_the_leaving_atom": 131}, {"atoms": "Si2–F4", "group": "F", "length_ang": 1.66, "bond_order": 0.55, "charge": -0.62, "hydrogen_bonds_accepted": 0, "angle_from_the_leaving_atom": 86}, {"atoms": "Si2–F6", "group": "F", "length_ang": 1.676, "bond_order": 0.53, "charge": -0.61, "hydrogen_bonds_accepted": 1, "angle_from_the_leaving_atom": 86}, {"atoms": "Si2–O8", "group": "OH₂", "length_ang": 3.038, "bond_order": 0, "charge": -0.69, "hydrogen_bonds_accepted": 1, "angle_from_the_leaving_atom": 59}], "other_changing_bonds": [{"atoms": "C5–H15", "length_ang": 1.303, "bond_order": 0.49}, {"atoms": "O8–H15", "length_ang": 1.367, "bond_order": 0.28}]}, {"point": "the products' complex", "molecules": "SiH₂OF₄ + CH₄ + H₂O", "free_energy_at_25_C_kJ_per_mol": {"ωB97M-V": -64.2, "PBE0-D3(BJ)": -55.4, "r²SCAN-D4": -74.0, "LC-ωPBE-D3(BJ)": -60.1, "CCSD(T)": -61.6, "ωB97M-V in C-PCM": -55.4}, "energy_without_thermal_terms_by_ωB97M-V_kJ_per_mol": -109.5, "centre": "Si2", "centre's_charge": 2.09, "centre's_neighbours": [{"atoms": "Si2–C5", "group": "CH₄, which leaves", "length_ang": 3.984, "bond_order": 0, "charge": -0.67}, {"atoms": "Si2–F1", "group": "F", "length_ang": 1.623, "bond_order": 0.61, "charge": -0.59, "hydrogen_bonds_accepted": 0}, {"atoms": "Si2–F3", "group": "F", "length_ang": 1.623, "bond_order": 0.61, "charge": -0.59, "hydrogen_bonds_accepted": 0}, {"atoms": "Si2–F4", "group": "F", "length_ang": 1.663, "bond_order": 0.54, "charge": -0.63, "hydrogen_bonds_accepted": 0}, {"atoms": "Si2–F6", "group": "F", "length_ang": 1.669, "bond_order": 0.54, "charge": -0.64, "hydrogen_bonds_accepted": 0}, {"atoms": "Si2–O8", "group": "OH₂", "length_ang": 1.727, "bond_order": 0.56, "charge": -0.73, "hydrogen_bonds_accepted": 0}]}], "barrier": {"at_25_C_kJ_per_mol": {"ωB97M-V": 142.6, "PBE0-D3(BJ)": 140.4, "r²SCAN-D4": 122.7, "LC-ωPBE-D3(BJ)": 144.6, "CCSD(T)": 153.4, "ωB97M-V in C-PCM": 153.6}, "range_over_the_methods_kJ_per_mol": 30.9, "that_range_as_percent_of_ωB97M-V's_barrier": 22, "by_ωB97M-V_it_runs": "from the separate reactants to saddle 2", "its_parts_by_ωB97M-V_kJ_per_mol": {"energy_in_a_vacuum": 96.4, "the_continuum": -4.9, "zero_point_energy": 0.6, "thermal_enthalpy": -1.6, "minus_T_times_entropy": 52.2}, "the_same_rise_by_the_structures'_B3LYP-D4_kJ_per_mol": 159.7}, "rates": [{"celsius": 25, "barrier_by_ωB97M-V_kJ_per_mol": 142.6, "log10_of_the_rate_per_second_with_1_mol_per_L_of_etchant": {"ωB97M-V": -12.2, "PBE0-D3(BJ)": -11.8, "r²SCAN-D4": -8.7, "LC-ωPBE-D3(BJ)": -12.5, "CCSD(T)": -14.1, "ωB97M-V in C-PCM": -14.1}, "log10_of_the_dilute_rate_constant_from_the_separate_reactants_by_ωB97M-V_L_per_mol_s": -12.2}, {"celsius": 80, "barrier_by_ωB97M-V_kJ_per_mol": 152.5, "log10_of_the_rate_per_second_with_1_mol_per_L_of_etchant": {"ωB97M-V": -9.7, "PBE0-D3(BJ)": -9.4, "r²SCAN-D4": -6.7, "LC-ωPBE-D3(BJ)": -10.0, "CCSD(T)": -11.3, "ωB97M-V in C-PCM": -11.3}}], "net_reaction": {"about": "That bond's reaction with the neutral reagent, between separate molecules in the continuum with no explicit water, each at 1 mol/L but for water, which is pure. Against eight measured equilibria, ωB97M-V's net reactions are 28 kJ/mol (109%) too favourable for the four in which HF replaces a borate's OH, and 6 (47%) off on average for the rest. Against the NBS tables (Wagman et al., J. Phys. Chem. Ref. Data 11, Suppl. 2, 1982), ωB97M-V in SMD hydrates a lone HF 14 kJ/mol (43%) too weakly, and a water 4 kJ/mol (16%) too strongly, which by itself makes the side with HF too high.", "smiles": "C[Si](F)(F)F + F >> C + F[Si](F)(F)F", "free_energy_at_25_C_kJ_per_mol": {"ωB97M-V": -93.1, "PBE0-D3(BJ)": -87.0, "r²SCAN-D4": -101.4, "LC-ωPBE-D3(BJ)": -85.7, "CCSD(T)": -99.3, "ωB97M-V in C-PCM": -100.1}, "energy_without_thermal_terms_by_ωB97M-V_kJ_per_mol": -92.0}, "other_saddles_or_held_points": {"about": "These are the structures' own B3LYP-D4 energies, with no thermal terms, above the reactants' complex. None is on the paths above.", "list": [{"between": ["the reactants' complex", "an adduct"], "is_a_saddle": true, "energy_kJ_per_mol": 55.7, "changing_bonds_ang": ["Si–F 2.06", "Si–O 2.15", "F–H 1.12", "O–H 1.23"]}]}, "starts_in_the_search": 9256, "series": ["Si–CH₃, with OH or F on the centre, in which what changes is the number of F groups on the centre", "SiF₃ bound to an organic group, in which what changes is the group that leaves", "SiF₃ bound to a bridging C, in which what changes is the group that leaves", "SiF₃–CH₃ with each etchant"], "structures_ang": {"the separate cluster": ["C -0.373 -0.771 -0.523", "Si 0.302 0.623 0.422", "F 0.434 0.323 1.987", "F 1.766 1.061 -0.048", "F -0.587 1.948 0.321", "H 0.281 -1.651 -0.417", "H -0.444 -0.506 -1.590", "H -1.378 -1.027 -0.152"], "the reactants' complex": ["F 2.200 1.438 -1.289", "Si 1.344 0.201 -0.733", "F 1.006 0.616 0.777", "F -0.033 0.278 -1.538", "C 2.234 -1.371 -0.901", "F -0.745 -1.873 0.488", "O -2.571 -0.246 0.577", "O -1.552 2.193 1.156", "H 2.451 -1.562 -1.964", "H 3.187 -1.319 -0.351", "H 1.630 -2.197 -0.501", "H -1.494 -1.212 0.543", "H -3.216 -0.455 1.271", "H -2.224 0.661 0.795", "H -0.598 2.047 1.268", "H -1.619 2.800 0.402"], "saddle 1": ["F 2.324 1.217 -1.065", "Si 1.223 0.078 -0.640", "F 0.871 0.701 0.811", "F 0.101 0.475 -1.726", "C 2.157 -1.494 -0.783", "F -0.406 -1.293 -0.026", "O -2.455 -0.270 0.492", "O -1.693 2.112 1.260", "H 1.667 -2.158 -1.511", "H 3.188 -1.301 -1.110", "H 2.177 -2.015 0.186", "H -1.416 -0.810 0.237", "H -2.884 -0.722 1.238", "H -2.234 0.667 0.803", "H -0.725 2.012 1.226", "H -1.896 2.802 0.609"], "intermediate 1": ["F 2.026 -2.261 -0.527", "Si 0.855 -1.400 0.232", "F 0.841 -0.368 -1.232", "F 1.089 -2.317 1.637", "C -0.951 -1.771 0.023", "F 1.340 -0.046 1.053", "O -0.424 1.800 -1.348", "O -0.086 2.380 1.047", "H -1.125 -2.242 -0.958", "H -1.344 -2.431 0.808", "H -1.526 -0.830 0.031", "H 0.058 0.904 -1.380", "H -1.367 1.636 -1.532", "H -0.326 2.127 -0.339", "H 0.496 1.635 1.300", "H 0.442 3.184 1.185"], "saddle 2": ["F -2.464 0.432 1.767", "Si -0.958 0.328 1.174", "F 0.022 -0.599 2.079", "F -0.460 1.709 1.948", "C -0.610 1.324 -0.553", "F -1.356 -0.980 0.204", "O 0.933 -2.290 -1.027", "O 1.723 0.119 -0.240", "H -1.673 1.553 -0.312", "H -0.677 0.852 -1.542", "H -0.131 2.312 -0.569", "H 2.250 0.591 -0.907", "H 1.305 -3.043 -0.540", "H 1.587 -0.812 -0.586", "H 0.475 0.677 -0.235", "H 0.036 -2.173 -0.662"], "the products' complex": ["F 1.636 -0.494 -1.877", "Si 1.561 -1.177 -0.406", "F 2.304 -2.609 -0.226", "F 0.116 -1.914 -0.775", "C -0.895 1.924 -0.883", "F 2.927 -0.354 0.087", "O -1.612 -0.577 1.536", "O 0.738 -0.447 0.925", "H -1.386 2.678 -1.515", "H -1.230 0.920 -1.179", "H -1.155 2.101 0.171", "H -1.919 -1.496 1.623", "H -2.155 -0.182 0.832", "H 0.196 1.994 -1.005", "H 1.215 0.167 1.509", "H -0.341 -0.533 1.184"]}, "run_times": ["search by a learned potential (OrbMol-v2) plus a model of solvation, 2 runs (8 to 16 atoms): 125 to 1,331 s each on 16 vCPUs (AMD EPYC).", "convergence of saddles, with the descents to their ends, by B3LYP-D4 in C-PCM water, in PySCF, 4 runs (16 atoms): 324 to 1,167 s each on 4 vCPUs (AMD EPYC).", "relaxation of the lowest candidates by B3LYP-D4 in C-PCM water, in PySCF, 8 runs (2 to 16 atoms): 12 to 664 s each on 4 vCPUs (AMD EPYC, Intel Xeon).", "vibrations by B3LYP-D4 in C-PCM water, in PySCF, 5 runs (16 atoms): 130 to 196 s each on 16 vCPUs (AMD EPYC, Intel Xeon).", "def2-TZVPD single points in PySCF, in four functionals in SMD water, and in ωB97M-V also in C-PCM and a vacuum, 12 runs (2 to 16 atoms): 11 to 296 s each on 4 vCPUs (AMD EPYC, Intel Xeon).", "search by a learned potential (OrbMol-v2) plus a model of solvation, 4 runs (2 to 8 atoms): 11 to 22 s each on 4 vCPUs (AMD EPYC, Intel Xeon).", "vibrations by B3LYP-D4 in C-PCM water, in PySCF, 5 runs (2 to 8 atoms): 7 to 71 s each on 4 vCPUs (AMD EPYC)."]}